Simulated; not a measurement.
{"formula": "KNaNpBr6", "space_group": "P-31c", "property": "Bader charges", "method": {"name": "r²SCAN+U (U = 1 eV on Np), with Bader's analysis of the density", "program": "our DFT code", "known_error": "In our tests on over 100 crystals, our DFT code's and VASP's mean charges of an element differed by 0.01 e in the median, and by about 0.3 e at most, in perchlorates, where our DFT code's match a calculation with all the electrons."}, "notes": ["A Bader charge is not an oxidation state: in a salt it's usually smaller, and in an alloy it also counts how the atoms share the space.", "Our own script averages the atoms' charges, and gives any maximum of the density on a bond between two like atoms of a non-metal or metalloid to those atoms.", "The values leave out spin–orbit coupling.", "The remaining notes are on the crystal's structure and ground state.", "The ground state's moments on neptunium are the spins alone, without the orbital moments that spin–orbit coupling brings. The real moments on neptunium, and their order, may be quite different, or they may vanish.", "With spin–orbit coupling a gap in r²SCAN+U is usually too narrow, so it needn't be nearer the real one than the gap without.", "r²SCAN+U can choose the wrong magnetic order, or give one to a crystal that really has none."], "caution": "The crystal's structure or ground state is in some doubt; see the notes after the results.", "structure": {"cell": {"a": 7.443, "c": 13.965}, "sites": [["K", "2b", 0, 0, 0], ["Na", "2c", "1/3", "2/3", 0.25], ["Np", "2d", "2/3", "1/3", 0.25], ["Br", "12i", 0.0192, 0.3723, 0.6351]], "relaxed_in": "r²SCAN+U (U = 1 eV on Np)", "starting_structure": "a calculated one from the Alexandria database"}, "values": {"mean_charges_e": {"K": 0.87, "Na": 0.88, "Np": 2.2, "Br": -0.66}, "mean_basin_volumes_Å3": {"K": 23.2, "Na": 9.8, "Np": 19.6, "Br": 44.8}}, "ground_state": {"method": "r²SCAN+U", "program": "our DFT code", "energy_above_hull_meV_per_atom": 2, "magnetic_order": "ferromagnetic", "kind_of_order_is_decided_in_this_method": false}, "notes_on_the_results": {"notes": ["The basins leave out 4% of the cell, where the density is under 0.001 electrons per bohr³.", "The remaining notes are on the crystal's structure and ground state.", "The magnetic order is undecided, since the lowest states are too close to rank with confidence. The spins lie 7.4 Å or more apart and hardly couple, so they would be paramagnetic at all but the lowest temperatures.", "The gap depends on the order: in r²SCAN+U and on the same k-points, another state, with opposed spins and no net moment, has a gap that is 0.11 eV wider."]}, "run_times": {"this_property": ["Our DFT code, r²SCAN+U single point with Bader charges (18 atoms, 75 k-points, spin-polarised): 24 s on 16 vCPUs (Intel Xeon)."]}}